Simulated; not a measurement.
{"series": "Loss of NMe2 from Sn(NMe2)2Z2 as a radical, in the gas", "what_changes": "the ligand Z, which stays", "about": "These values are gathered from the members' own records, and the series may have further members that aren't given here. A pair of members is compared in the methods that have both. The methods disagree on it if two put it in opposite orders, each by more than any stated margin, and it's otherwise too close to tell if one is within that margin. Signs are counted likewise. A percentage is null where the mean size is within the margin. Agreement between methods doesn't show that they're right.", "quantities": [{"quantity": "the reaction's enthalpy at 298 K, in kJ/mol", "methods_and_checks": ["Single points, in Gaussian bases, on PBE0-D3(BJ) structures, with shared vibrational and spin–orbit terms. CCSD(T) is in a triple-zeta basis, with MP2's correction to quadruple zeta. A member may never have been made. The check that follows covers only the members that are marked as within it. On 36 measured main-group bond enthalpies (nearly all to H, halogens or alkyls, and none of them to Ga or In), ωB97M-V is off by a mean of 10 kJ/mol (3.1%), and passes the marks that were set beforehand."], "members": [{"member": "SnH2(NMe2)2 (Z = H)", "ωB97M-V": 242.6, "PBE0-D3(BJ)": 224.9, "r²SCAN-D4": 205.2, "ωB97M(2)": 252.3, "CCSD(T)": 251.4}, {"member": "SnMe2(NMe2)2 (Z = Me)", "ωB97M-V": 252.7, "PBE0-D3(BJ)": 234.7, "r²SCAN-D4": 214.5, "ωB97M(2)": 261.6, "CCSD(T)": 261.4}, {"member": "SnCl2(NMe2)2 (Z = Cl)", "ωB97M-V": 216.8, "PBE0-D3(BJ)": 196.7, "r²SCAN-D4": 174.0, "ωB97M(2)": 231.5, "CCSD(T)": 227.2}, {"member": "Sn(NH2)2(NMe2)2 (Z = NH2, amido)", "ωB97M-V": 242.1, "PBE0-D3(BJ)": 219.8, "r²SCAN-D4": 194.7, "ωB97M(2)": 251.2, "CCSD(T)": 251.1}, {"member": "Sn(NMe2)2(OiPr)2 (Z = OiPr, isopropoxo)", "ωB97M-V": 246.0, "PBE0-D3(BJ)": 218.8, "r²SCAN-D4": 190.5, "ωB97M(2)": 252.1}], "agreement": {"margin": 4.0, "all methods": {"on_each_member's_sign": {"agree": 5, "disagree": 0}, "on_each_pair's_order": {"agree": 7, "disagree": 0, "too_close_to_tell": 3}}, "PBE0-D3(BJ) against ωB97M-V": {"on_each_member's_sign": {"agree": 5, "disagree": 0}, "on_each_pair's_order": {"agree": 7, "disagree": 0, "too_close_to_tell": 3}, "mean_difference": -21.1, "mean_absolute_difference_as_percent_of_the_mean_size": 8.8, "mean_absolute_difference_in_changes_between_members_as_percent_of_their_mean_size": 30.8}, "r²SCAN-D4 against ωB97M-V": {"on_each_member's_sign": {"agree": 5, "disagree": 0}, "on_each_pair's_order": {"agree": 7, "disagree": 0, "too_close_to_tell": 3}, "mean_difference": -44.3, "mean_absolute_difference_as_percent_of_the_mean_size": 18.4, "mean_absolute_difference_in_changes_between_members_as_percent_of_their_mean_size": 60.0}, "ωB97M(2) against ωB97M-V": {"on_each_member's_sign": {"agree": 5, "disagree": 0}, "on_each_pair's_order": {"agree": 7, "disagree": 0, "too_close_to_tell": 3}, "mean_difference": 9.7, "mean_absolute_difference_as_percent_of_the_mean_size": 4.0, "mean_absolute_difference_in_changes_between_members_as_percent_of_their_mean_size": 23.8}, "CCSD(T) against ωB97M-V": {"on_each_member's_sign": {"agree": 4, "disagree": 0}, "on_each_pair's_order": {"agree": 5, "disagree": 0, "too_close_to_tell": 1}, "mean_difference": 9.22, "mean_absolute_difference_as_percent_of_the_mean_size": 3.9, "mean_absolute_difference_in_changes_between_members_as_percent_of_their_mean_size": 4.9}}}, {"quantity": "the length of the bond that breaks, in Å", "methods_and_checks": ["Relaxed in PBE0-D3(BJ), in the DFT code. On 33 measured gas-phase bond lengths, PBE0-D3(BJ) is off by a mean of 0.009 Å (0.5%), and passes the marks that were set beforehand."], "members": [{"member": "SnH2(NMe2)2 (Z = H)", "PBE0-D3(BJ)": 2.02}, {"member": "SnMe2(NMe2)2 (Z = Me)", "PBE0-D3(BJ)": 2.043}, {"member": "SnCl2(NMe2)2 (Z = Cl)", "PBE0-D3(BJ)": 1.998}, {"member": "Sn(NH2)2(NMe2)2 (Z = NH2, amido)", "PBE0-D3(BJ)": 2.018}, {"member": "Sn(NMe2)2(OiPr)2 (Z = OiPr, isopropoxo)", "PBE0-D3(BJ)": 2.002}]}]}